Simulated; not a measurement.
{"property": "capture of carriers at a defect's level", "host": "monoclinic HfO₂", "formula": "HfO2", "space_group": "P2_1/c", "defect": "Sn on a site of Hf next to an interstitial F", "symbol": "Sn_Hf–F_i", "level": "(-2/-3)", "series": ["Capture at the levels of Sn_Hf–F_i in monoclinic HfO₂", "Capture at the (-2/-3) level of Sn_Hf in monoclinic HfO₂, alone and with a neighbouring defect", "Capture at the (-2/-3) level of F_i in monoclinic HfO₂, alone and with a neighbouring defect"], "method": "Every value is calculated by DFT, and not measured, in our plane-wave PAW DFT code. Each is under its method's name: the screened hybrid HSE06; DD-r²SCAN, which is r²SCAN with a share of 1/ε∞ = 0.22 of unscreened exact exchange; the middle-range hybrid HISS; or plain r²SCAN, whose gap is too narrow. The cell has 144 sites, on r²SCAN's lattice, with one mean-value k-point and smooth cutoffs centred on 510 eV (HSE06 and HISS) and 570 eV (DD-r²SCAN and r²SCAN). Each charge's start came from a search of many sites, shapes and spins in r²SCAN and HSE06, on an earlier build. HSE06 relaxed those starts. To find two states that a downhill path joins, one charge's structure is then given the other charge and relaxed. Each method relaxed both states at those spins, and followed each along the line through the minima, with closed shells kept unpolarised. Lower electronic states were searched for at both minima's structures, and not at the other points. The points take a looser SCF tolerance than the default, which moved a test's energy by under 0.2 meV. Where the carrier leaves its orbital on the defect, the difference of the two curves is extended as a straight line. Levels have Kumagai and Oba's correction (Phys. Rev. B 89, 195205), and count from that method's own band edges. The ions beyond the cell are added, as a second vibration that a point charge displaces, to the relaxation energies, Huang–Rhys factors, light, barriers and cross-sections. Cross-sections follow Alkauskas, Yan and Van de Walle (Phys. Rev. B 90, 075202), on each method's anharmonic curves. All take HSE06's electron–phonon coupling with the bands within 26 meV of the edge, uncorrected for the cell's charge, and a point charge's Sommerfeld factor at HSE06's harmonic mean mass. That analysis is by our own code. There is no spin–orbit coupling, dispersion term, vibrational entropy or narrowing of the gap by vibrations.", "lab_check": {"result": "This kind missed most of the marks that were set before it was compared with measurements. Only its levels passed. The figures are HSE06's, mostly for Si, Ge and GaN, and no gate oxide or silicon nitride was checked.", "levels": "Passed in HSE06 and DD-r²SCAN, and missed in the other two. 55 of 57 were found, and missed by 0.13 eV on average (10% of the gap), and by up to 0.67. DD-r²SCAN's missed by 0.13, HISS's by 0.18 and r²SCAN's by 0.28. Differences within a host missed by 0.14 eV, which is 90% of their mean size, though those over 0.2 eV had the right sign in 93% of pairs. The only three in oxides (Ga₂O₃ and ZnO) were all about 0.4 eV too shallow (34 to 71% of their depth). HSE06's gaps of GaN and AlN are 8% too narrow, and the other hybrids' 5 to 16% too wide. Oxides' gaps may be further off.", "relaxation_energies": "Missed. 20 were too large by 0.17 eV on average (53% of the measured mean), as an offset and not a factor, and the other hybrids' were larger still. In GaN about 0.07 eV of that comes from how the measured ones are defined. Changes within a host were good to 28%, and those over 0.1 eV had the right sign in 96% of pairs. Ten phonon energies were 37% too low, largely as they leave out the ions beyond the cell.", "light": "Missed. All 16 energies were too low, by 0.45 eV on average (17%; DD-r²SCAN's missed by 12% and HISS's by 11%) and by up to 1.3 in ZnO, though changes over 0.2 eV within a host all had the right sign. Ten widths in GaN were within 11% on average, but their order was unreliable.", "cross_sections": "Missed badly. 30 of 44 got a value. The 16 that release under three times their relaxation energy were off by a median factor of 10, and by up to 10⁵. The other 14 were off by a median factor of about 6,000, and by up to 10¹⁰ or more, nearly all too low, as were all 7 at attractive centres.", "barriers": "Missed. The cross-sections' own had a value for only 11, which missed by 0.02 eV on average, or as much as their size. Of the 16 classical barriers on the curves, 8 were under 0.1 eV, and the rest were 0.12 to 2.3 eV. So a high barrier or a small cross-section here doesn't show that the real capture is slow."}, "known_error": "A random sample, of 69 levels of 25 defects, was repeated in HSE06 in a cell about twice as large, at one k-point. In gaps over 2 eV the levels moved by 0.3% of the gap on average, the relaxation energies by 1.5% of their mean and the barriers by 5% of theirs. In narrower gaps those were 1.3%, 7% and 27%, the last mostly in a few cases. Cross-sections typically moved under twofold, but at worst by over 10⁵ (in Ge). By the later, fuller set of those repeats, about one in nine distances between the minima, and one in seven Huang–Rhys factors, moved by 10% or more. Searching 26 crossings in all coordinates changed their barriers by about 20% of their mean, and lowered 5 by over 0.1 eV. In a small cell, VASP's HSE06 repeated 172 sums of the two relaxation energies to 0.3% of their mean in the wider gaps, and to 0.5% in the narrower. In one more it ended in another electronic state, and was 55% higher. A barrier that rests on an extended curve is rough. Searching 61 defects again, with three times the random moves, found a lower state at 7 of their 183 stable charges (4%).", "definitions": "Q is the mass-weighted distance along the straight line from the higher charge's minimum (x = 0) to the lower's (x = 1). A charge's relaxation energy is its energy at the other's structure above its own minimum. Its phonon energy is from the cell's curvature along Q about that minimum, and its Huang–Rhys factor counts the phonons in its relaxation. A barrier on the curves is the least classical energy at which the two states meet, with the carrier at its band's edge. Tunnelling or a crossing off the line can make a real activation energy far lower, and a repulsive centre's field adds to it. Marcus's is (released − λ)²/4λ, for the mean relaxation energy λ, where the two are within twofold. A capture is inverted if it releases more than the final charge's relaxation energy. Light's energies are vertical ones, between the level and that band's edge. They're given where they lie in the gap and both charges keep the carrier on the defect, and don't show that it glows. A width is at half height, for a Gaussian. It takes one vibration along the line for all those in the cell, and so is narrower than they would give wherever soft and stiff ones both take part. A cross-section is for direct capture by many phonons alone, into one final structure, and is the coefficient over √(3kT/m), with the density-of-states mass. It leaves out capture through excited or hydrogen-like states, other vibrations, Auger capture and light, so a real one can be far larger. The carrier is taken to be in its band, though many oxides trap holes by themselves. A host's atom between the sites, with an empty site beside it, has sometimes just swung aside by about 1 Å, with its bonds whole. A small v is a vacancy.", "notes_with_values_in_HSE06_unless_they_name_another_method": ["In this host HSE06 traps a hole with no defect, about 0.11 eV from its band's edge. So a defect binds one only by as much as its level is deeper than that.", "Some of these results are doubtful; see the notes after them."], "band_gap_eV": {"HSE06": 5.72, "DD-r²SCAN": 6.58, "HISS": 6.58, "r²SCAN": 4.59}, "level_above_valence_band_eV": {"HSE06": 4.24, "DD-r²SCAN": 4.79, "HISS": 4.94, "r²SCAN": 3.54}, "distance_between_the_minima_u½Å": {"HSE06": 2.28, "DD-r²SCAN": 2.35, "HISS": 2.38, "r²SCAN": 2.22}, "longest_move_of_an_atom_Å": {"HSE06": 0.2, "DD-r²SCAN": 0.2, "HISS": 0.21, "r²SCAN": 0.19}, "part_of_each_relaxation_energy_from_ions_beyond_the_cell_eV": 0.28, "states": [{"charge": -2, "net_spin_μB": 1, "structure_in_HSE06": "One F lies between the sites, with 2 Hf at 2.15 to 2.21 Å, 7 O at 2.31 to 2.71 Å and 1 Sn at 2.55 Å. One Sn lies on a 7-fold site of Hf, with 7 O at 2.12 to 2.61 Å and 1 F at 2.55 Å. Those two atoms are 2.55 Å apart.", "relaxation_energy_eV": {"HSE06": 1.19, "DD-r²SCAN": 1.25, "HISS": 1.32, "r²SCAN": 1.1}, "phonon_energy_meV": {"HSE06": 40, "DD-r²SCAN": 40, "HISS": 41, "r²SCAN": 39}, "Huang_Rhys_factor": {"HSE06": 26.0, "DD-r²SCAN": 27.0, "HISS": 29.0, "r²SCAN": 25.0}}, {"charge": -3, "net_spin_μB": 0, "structure_in_HSE06": "One F lies between the sites, with 3 Hf at 2.19 to 2.74 Å, 8 O at 2.34 to 2.82 Å and 1 Sn at 2.52 Å. One Sn lies on a 7-fold site of Hf, with 7 O at 2.22 to 2.64 Å and 1 F at 2.52 Å. Those two atoms are 2.52 Å apart. Of the host's other atoms, these have drawn together: Hf–O from 3.73 to 2.89 Å. Only an atom's twelve nearest neighbours are counted, and others may be as near as the last.", "relaxation_energy_eV": {"HSE06": 1.15, "DD-r²SCAN": 1.2, "HISS": 1.27, "r²SCAN": 1.03}, "phonon_energy_meV": {"HSE06": 37, "DD-r²SCAN": 37, "HISS": 37, "r²SCAN": 36}, "Huang_Rhys_factor": {"HSE06": 27.0, "DD-r²SCAN": 28.0, "HISS": 30.0, "r²SCAN": 24.0}}], "electron_capture": {"reaction": "Sn_Hf–F_i(-2) + e⁻ → Sn_Hf–F_i(-3)", "centre": "repulsive", "energy_released_eV": {"HSE06": 1.48, "DD-r²SCAN": 1.79, "HISS": 1.64, "r²SCAN": 1.05}, "barrier_on_the_curves_eV": {"HSE06": 0.03, "DD-r²SCAN": 0.09, "HISS": 0.03, "r²SCAN": 0.0}, "Marcus's_barrier_eV": {"HSE06": 0.02, "DD-r²SCAN": 0.06, "HISS": 0.02, "r²SCAN": 0.0}, "emitted_light_eV": {"HSE06": 0.33, "DD-r²SCAN": 0.58, "HISS": 0.36}, "absorbed_light_that_frees_the_carrier_eV": {"HSE06": 2.67, "DD-r²SCAN": 3.03, "HISS": 2.95, "r²SCAN": 2.15}, "direct_multiphonon_cross_section_at_300_K_cm²": {"HSE06": 1.8e-18, "DD-r²SCAN": 4.7e-19, "HISS": 1.7e-18, "r²SCAN": 3.4e-18}, "its_range_among_the_hybrids_in_decades": 0.6, "in_HSE06": {"coupling_eV_per_u½Å": 0.039, "coupling_taken_at": "Sn_Hf–F_i(-3)", "Sommerfeld_factor_at_300_K": 0.00016, "coefficient_at_300_K_cm³_per_s": 1.7e-11, "cross_section_cm²": {"150 K": 1.1e-19, "450 K": 6.5e-18}, "its_activation_energy_near_300_K_eV": 0.09}}, "hole_capture": {"reaction": "Sn_Hf–F_i(-3) + h⁺ → Sn_Hf–F_i(-2)", "centre": "attractive", "energy_released_eV": {"HSE06": 4.24, "DD-r²SCAN": 4.79, "HISS": 4.94, "r²SCAN": 3.54}, "barrier_on_the_curves_eV": {"DD-r²SCAN": "over 2.5", "HISS": "over 2.5"}, "Marcus's_barrier_eV": {"HSE06": 2.02, "DD-r²SCAN": "over 2.5", "HISS": "over 2.5", "r²SCAN": 1.43}, "emitted_light_eV": {"HSE06": 3.05, "DD-r²SCAN": 3.55, "HISS": 3.62, "r²SCAN": 2.43}, "its_width_at_0_K_eV": {"HSE06": 0.56, "DD-r²SCAN": 0.57, "HISS": 0.58, "r²SCAN": 0.54}, "absorbed_light_that_frees_the_carrier_eV": {"HSE06": 5.39, "DD-r²SCAN": 6.0, "HISS": 6.21, "r²SCAN": 4.57}, "doubts_on_the_cross_section": "In HSE06 the capture releases over three times its relaxation energy, where one vibration gives far too little, and other routes usually take over. The coupling along the line is very weak, as it is where symmetry forbids it, so other vibrations, or a band just past the edge, may carry the capture. An attractive centre often captures much faster through its hydrogen-like states.", "direct_multiphonon_cross_section_at_300_K_cm²": {"HSE06": "under 1e-24", "DD-r²SCAN": "under 1e-24", "HISS": "under 1e-24", "r²SCAN": "under 1e-24"}, "in_HSE06": {"coupling_eV_per_u½Å": 0.002, "coupling_taken_at": "Sn_Hf–F_i(-2)", "Sommerfeld_factor_at_300_K": 45.0}}, "agreement_between_methods": {"the_level_lies": {"in the gap's upper half": "HSE06, DD-r²SCAN, HISS and r²SCAN"}, "the_lower_barrier_on_the_curves_is": {"the electron's": "HSE06, DD-r²SCAN, HISS and r²SCAN"}, "the_electron's_capture_is": {"inverted": "HSE06, DD-r²SCAN, HISS and r²SCAN"}, "the_hole's_capture_is": {"inverted": "HSE06, DD-r²SCAN, HISS and r²SCAN"}, "range_of_λ_among_the_hybrids_as_percent_of_its_mean": 10}, "atoms_in_HSE06": {"orbital_that_takes_the_carrier": "By Löwdin's projections at x = 0.5 and one k-point, which can make like atoms differ, it has 50% on Sn1 (mostly s), 7% on O4 (mostly p), 6% on O3 (mostly p) and 5% on O1 (mostly p), and 2% on the half of the atoms that is furthest from the defect.", "bonds_and_near_distances_that_change_most_Å_from_-2_to_-3": ["O1–Sn1 2.119 → 2.321", "O4–Sn1 2.310 → 2.474", "O7–Sn1 2.357 → 2.520", "O9–Sn1 2.404 → 2.546", "Hf3–O1 3.008 → 2.891", "O2–Sn1 2.126 → 2.221"], "columns": "atom | place at x = 0, in Å from the defect's middle | move to x = 1, in Å | moments at x = 0 and 1, in μB | Bader charges likewise", "nearest_atoms": ["F1 | -1.15 -0.16 0.53 | -0.05 -0.01 -0.10 | 0.01 0.00 | -0.82 -0.82", "Sn1 | 1.15 0.16 -0.53 | -0.02 0.01 0.06 | 0.41 0.00 | 2.08 1.56", "O1 | -0.18 -1.35 -1.20 | -0.06 -0.16 -0.11 | 0.06 0.00 | -1.33 -1.34", "O2 | 0.51 0.94 -2.40 | -0.03 0.03 -0.04 | 0.04 0.00 | -1.35 -1.36", "O3 | 0.23 1.95 0.22 | -0.03 0.11 0.02 | 0.08 0.00 | -1.33 -1.34", "Hf1 | -1.97 -0.17 2.52 | 0.00 -0.01 -0.02 | 0.00 0.00 | 2.78 2.77", "Hf2 | -1.52 -2.28 0.02 | 0.00 -0.02 -0.02 | 0.01 0.00 | 2.77 2.76", "O4 | 2.00 -1.31 1.04 | 0.10 -0.11 0.12 | 0.10 0.00 | -1.39 -1.39", "O5 | -2.76 1.38 1.21 | 0.01 0.00 0.00 | 0.00 0.00 | -1.39 -1.39", "O6 | -0.93 -1.91 2.07 | 0.03 0.03 -0.04 | 0.00 0.00 | -1.35 -1.36", "O7 | 2.51 -1.35 -1.72 | 0.08 -0.08 -0.04 | 0.04 0.00 | -1.39 -1.38", "O8 | -3.25 -1.25 0.97 | -0.01 0.00 0.01 | 0.00 0.00 | -1.40 -1.41", "O9 | 2.94 1.42 -1.52 | 0.07 0.06 -0.06 | 0.04 0.00 | -1.40 -1.40", "O10 | 2.55 1.40 1.29 | 0.03 0.04 0.04 | 0.04 0.00 | -1.39 -1.40", "Hf3 | 1.71 -2.73 -3.08 | -0.02 0.01 0.01 | 0.01 0.00 | 2.77 2.77"]}, "curves_in_HSE06": {"columns": "x | Q in u½Å | the cell's energy in eV above its own minimum, of Sn_Hf–F_i(-2) | of Sn_Hf–F_i(-3). Brackets mark a point that the curve leaves out, as one charge's electrons are changing their state there or before it, and a dash one that wasn't obtained.", "points": ["-1.68 | -3.83 | 2.481 | –", "-1.17 | -2.66 | 1.360 | (3.315)", "-0.76 | -1.74 | 0.601 | (2.464)", "-0.38 | -0.87 | 0.148 | 1.605", "0.00 | 0.00 | 0.000 | 0.863", "0.25 | 0.57 | 0.061 | 0.487", "0.50 | 1.14 | 0.239 | 0.216", "0.75 | 1.71 | 0.524 | 0.054", "1.00 | 2.28 | 0.907 | 0.000", "1.40 | 3.20 | 1.709 | 0.135", "1.85 | 4.23 | 2.840 | 0.588", "2.33 | 5.32 | 4.254 | 1.385", "2.85 | 6.51 | 5.975 | 2.582"]}, "host_crystal": {"primitive_cell_Å": ["5.1136 0.0000 -0.0068", "0.0000 5.1816 0.0000", "-0.8647 0.0000 5.2237"], "supercell_matrix": [[-1, 2, -1], [1, 2, 1], [2, -1, -1]], "nearest_image_Å": 12.4, "means_over_directions_in_r²SCAN": {"optical_permittivity": 4.55, "static_permittivity": 17.6, "mean_longitudinal_optical_phonon_meV": 83}, "masses_of_one_band_and_valley_in_HSE06": {"electron": {"density_of_states": 1.6, "harmonic_mean": 1.3}, "hole": {"density_of_states": 3.1, "harmonic_mean": 2.7}}}, "notes_on_the_results": {"notes_with_values_in_HSE06_unless_they_name_another_method": ["Sn_Hf–F_i(-2) is never the lowest charge (a negative U), by at least 0.30 eV: -1 and -3 are equal at 4.54 eV from the valence band's edge."]}, "run_times": ["HSE06 relaxation and search for lower electronic states in our DFT code, 3 runs (145 atoms): 34 to 44 s each on one H100.", "HSE06 in our DFT code: both charges' relaxations, the points of both curves, and the searches for lower electronic states (145 atoms): 225 s on one H100.", "HSE06 relaxation of the perfect supercell, and band edges in the primitive cell, in our DFT code (144 atoms): 19 s on one H200.", "HSE06 electron–phonon couplings with the band edges in our DFT code (145 atoms): 180 s on one H100.", "DD-r²SCAN in our DFT code: both charges' relaxations, the points of both curves, and the searches for lower electronic states (145 atoms): 325 s on one H100.", "DD-r²SCAN relaxation of the perfect supercell, and band edges in the primitive cell, in our DFT code (144 atoms): 26 s on one H200.", "HISS in our DFT code: both charges' relaxations, the points of both curves, and the searches for lower electronic states (145 atoms): 352 s on one H100.", "HISS relaxation of the perfect supercell, and band edges in the primitive cell, in our DFT code (144 atoms): 49 s on one H200.", "r²SCAN in our DFT code: both charges' relaxations, the points of both curves, and the searches for lower electronic states (145 atoms): 1,402 s on 32 vCPUs (AMD EPYC 9755).", "r²SCAN relaxation of the perfect supercell, and band edges in the primitive cell, in our DFT code (144 atoms): 21 s on 32 vCPUs (AMD EPYC)."]}